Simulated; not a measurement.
{"formula": "MgCuSb", "space_group": "F-43m", "property": "Raman spectrum", "method": {"name": "harmonic modes at Γ, from force constants by perturbation theory in r²SCAN", "program": "The DFT code, with our own scripts for the modes and their symmetries", "known_error": "In our tests on 8 metals, half of 23 measured Raman lines were met within 2.1%, but three were 13 to 15% off."}, "notes": ["Only a few kinds of bond are examined in naming a mode's motion, so it may also stretch others.", "The lines' areas aren't calculated.", "The k-points can move a metal's low modes far: in our tests a denser mesh raised one by half in one metal, and made a large imaginary one real in another.", "The values leave out spin–orbit coupling."], "caution": "Some of these results are doubtful; see the notes after them.", "structure": {"cell": {"a": 6.186}, "sites": [["Mg", "4a", 0, 0, 0], ["Cu", "4c", 0.25, 0.25, 0.25], ["Sb", "4b", 0.5, 0.5, 0.5]], "relaxed_in": "r²SCAN", "starting_structure": "a measured one from the Crystallography Open Database"}, "values": {"lines_allowed_by_symmetry": 2, "strongest_line_cm-1": null, "strongest_line_percent_of_area": null, "strongest_line_efficiency_1e-9_per_cm_per_sr": null, "total_efficiency_1e-9_per_cm_per_sr": null, "lines": [{"frequency_cm-1": 166, "symmetry": "T2", "kinetic_energy_and_motion": "Cu 55%, Sb 40%; stretches Cu–Sb"}, {"frequency_cm-1": 214, "symmetry": "T2", "kinetic_energy_and_motion": "Mg 83%"}], "optical_modes_by_where_symmetry_allows_them": {"Raman and infrared": "2T2"}}, "ground_state": {"method": "r²SCAN", "program": "dft", "energy_above_hull_meV_per_atom": 0, "magnetic_order": "none"}, "notes_on_the_results": {"notes": ["In r²SCAN the crystal has no gap, so any laser would be in resonance.", "A separate calculation of its harmonic spectrum, by frozen waves, found no imaginary mode at its own wavevectors."]}, "run_times": {"this_property": ["r²SCAN DFPT Γ-point phonons with their ground state (3 atoms, 15×15×15 k-mesh): 87 s on 16 vCPUs (AMD EPYC)."]}}